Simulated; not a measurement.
{"formula": "TaIrAl", "space_group": "I4mm", "property": "relaxed structure and formation energy", "method": {"name": "r²SCAN", "program": "dft", "known_error": "On alloys and other crystals with few anions or none in our tests, it missed measured formation enthalpies by 0.05 eV per atom and volumes by 1.5% on average. Its competing phases and elements may have used any of our builds. Put on one zero, their energies agreed within 0.13 meV per atom in nine of ten, but about one magnetic run in fifty ended in another state."}, "notes": ["A learned potential took the relaxation's first steps, and DFT finished it. No distortion of lower symmetry was looked for, except any that an order of spins or orbitals brings, so the crystal may be unstable against one.", "The values with spin–orbit coupling rest on a further run, with no atom moved. All the others leave it out.", "The hull is built from a list of measured and predicted phases of these elements, in the same method. Most of those were relaxed by a learned potential and then loosely by DFT, which in a few left the potential's cell as it was.", "In our tests the cohesive energies of 22 transition metals missed by 0.4 eV per atom on average, and a compound carries its elements' errors in proportion.", "The states at the Fermi level are averaged over about 0.1 eV.", "The formation energy is relative to bcc Ta, fcc Ir and fcc Al."], "caution": "Some of these results are doubtful; see the notes after them.", "values": {"formation_energy_eV_per_atom": -0.685, "energy_above_hull_meV_per_atom": 91, "cohesive_energy_eV_per_atom": 6.91, "band_gap_eV": 0.0, "states_at_fermi_level_per_eV_per_atom": 0.56, "unenhanced_sommerfeld_coefficient_mJ_per_K2_per_mol_of_atoms": 1.32, "density_g_per_cm3": 14.58, "volume_Å3_per_atom": 15.2, "magnetic_order": "none", "formation_energy_with_spin_orbit_eV_per_atom": -0.676, "band_gap_with_spin_orbit_eV": 0.0, "states_at_fermi_level_with_spin_orbit_per_eV_per_atom": 0.56, "dimensions_of_bonding": 3, "is_polar": true, "nearest_neighbours_Å": {"Ir–Al": 2.57, "Ta–Ir": 2.79}, "neighbours": {"Ta": "4 Ir at 2.79 Å, 4 Al at 2.85 Å and 4 Ta at 2.91 Å [cuboctahedron]", "Ir": "4 Al at 2.57 Å, 4 Ta at 2.79 Å and 4 Ir at 2.91 Å [cuboctahedron]", "Al": "4 Ir at 2.57 Å, 4 Ta at 2.85 Å and 4 Al at 2.91 Å [cuboctahedron]"}, "lowest_mixture_of_other_formulas": [{"formula": "IrAl", "space_group": "Pm-3m", "share_of_atoms": 0.417, "formation_energy_eV_per_atom": -1.037, "structure_is_from": "the Materials Project"}, {"formula": "Ta3Ir", "space_group": "Pm-3n", "share_of_atoms": 0.333, "formation_energy_eV_per_atom": -0.542, "structure_is_by_analogy": true}, {"formula": "Ta2IrAl3", "space_group": "P6_3/mmc", "share_of_atoms": 0.25, "formation_energy_eV_per_atom": -0.652, "structure_is_by_analogy": true}], "energy_above_that_mixture_meV_per_atom": 91}, "structure": {"cell": {"a": 2.906, "c": 10.796}, "sites": [["Ta", "2a", 0, 0, 0], ["Ir", "2a", 0, 0, 0.3258], ["Al", "2a", 0, 0, 0.6827]], "relaxed_in": "r²SCAN", "before_relaxation": {"source": "a calculated one from the Alexandria database", "space_group": "I4mm", "cell": {"a": 2.925, "c": 10.85}, "sites": [["Ta", "2a", 0, 0, 0], ["Ir", "2a", 0, 0, 0.3259], ["Al", "2a", 0, 0, 0.6819]]}}, "notes_on_the_results": {"notes": ["Another structure of this formula, one from OQMD in space group P-62m, lies 38 meV per atom below the crystal. That structure has a formation energy of −0.723 eV per atom and 15.5 Å³ per atom, and is listed with 9 atoms in its primitive cell. On its own mesh of k-points, that structure's gap is zero in r²SCAN.", "No lower state came from starting with parallel or opposed spins."]}, "run_times": {"relaxation_and_ground_state": ["The learned potential PET-MAD, first guess at the structure, which DFT may not use (3 atoms): 10 s on 4 vCPUs (AMD EPYC).", "r²SCAN single point, 8 runs: from 7 s (3 atoms, 243 k-points, spin-polarised) to 34 s (6 atoms, 400 k-points, spin-polarised, light settings) on 4 vCPUs (Intel Xeon), summing to 2.0 min.", "r²SCAN relaxation (3 atoms, 800 k-points, 6 steps): 20 s on 4 vCPUs (Intel Xeon).", "r²SCAN relaxation (3 atoms, 4,608 k-points, 6 steps): 18 s on 16 vCPUs (Intel Xeon).", "r²SCAN single point with band energies (3 atoms, 1,125 k-points, bands at 387 k-points): 15 s on 4 vCPUs (Intel Xeon).", "r²SCAN single point with density of states (3 atoms, 3,087 k-points): 23 s on 4 vCPUs (Intel Xeon).", "r²SCAN+SOC single point with density of states (3 atoms, 3,087 k-points): 15 s on 16 vCPUs (Intel Xeon).", "Together these used 22 vCPU-minutes."]}}